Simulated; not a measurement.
{"formula": "Ti2Nb3Al4", "space_group": "C2/m", "property": "Bader charges", "method": {"name": "r²SCAN, with Bader's analysis of the density", "program": "our DFT code", "known_error": "In our tests on over 100 crystals, our DFT code's and VASP's mean charges of an element differed by 0.01 e in the median, and by about 0.3 e at most, in perchlorates, where our DFT code's match a calculation with all the electrons."}, "notes": ["Sites are numbered by element in the order of the structure's list, and are given only where an element's atoms differ by 0.05 e or more.", "A Bader charge is not an oxidation state: in a salt it's usually smaller, and in an alloy it also counts how the atoms share the space.", "Our own script averages the atoms' charges, and gives any maximum of the density on a bond between two like atoms of a non-metal or metalloid to those atoms.", "Electrons between the atoms, as in an electride, count as an atom's unless the density has a maximum there."], "values": {"mean_charges_e": {"Ti": 0.96, "Nb": -0.31, "Al": -0.25}, "charges_of_unlike_sites_e": {"Nb1": -0.38, "Nb2": -0.28, "Al1": -0.13, "Al2": -0.36}, "mean_basin_volumes_Å3": {"Ti": 11.8, "Nb": 20.1, "Al": 16.3}}, "structure": {"cell": {"a": 9.288, "b": 3.808, "c": 8.955, "beta": 109.33}, "sites": [["Ti", "4i", 0.3367, 0, 0.7878], ["Nb", "2a", 0, 0, 0], ["Nb", "4i", 0.329, 0, 0.4337], ["Al", "4i", 0.0022, 0, 0.3337], ["Al", "4i", 0.3334, 0, 0.1097]], "relaxed_in": "r²SCAN", "starting_structure": "a calculated one from the Alexandria database"}, "ground_state": {"method": "r²SCAN", "program": "our DFT code", "energy_above_hull_meV_per_atom": 39, "magnetic_order": "none"}, "repeats": [{"of": "Bader's analysis", "report": ["The program critic2 divided VASP's r²SCAN density of our DFT code's structure among the atoms by Bader's method.", "Bader charges, in e, as each element's mean: Ti +0.90, Nb −0.29 and Al −0.24.", "Where an element's atoms differ, their charges by site are: Nb1 −0.35, Nb2 −0.26, Al1 −0.13 and Al2 −0.34."]}], "run_times": {"this_property": ["Our DFT code, r²SCAN single point with Bader charges (9 atoms, 675 k-points): 15 s on 16 vCPUs (AMD EPYC)."]}}